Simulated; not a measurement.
{"formula": "Ca4MgRu", "space_group": "C2/c", "property": "magnetic ordering temperature, exchange couplings and magnons", "method": {"name": "r²SCAN linear response, with a classical Monte Carlo", "program": "The DFT code and UppASD 6.0.2"}, "notes": ["The spins are turned slightly, with all the electrons free to relax, and the energy is mapped on E = −Σ J e·e over pairs of unit vectors, so a positive J favours parallel spins.", "The Curie–Weiss temperature is much rougher than an ordering temperature, and can have the wrong sign where couplings compete.", "A coupling's neighbours are the number of such pairs that an atom of its first site has, on average.", "The remaining notes are on the crystal's structure and ground state.", "r²SCAN can give a metal moments that are too large, or that the real one lacks, and can choose the wrong order."], "caution": "Some of these results are doubtful; see the notes after them.", "values": {"neel_temperature_K": 192, "mean_field_temperature_K": 484, "curie_weiss_temperature_K": 424, "model_keeps_the_order": true, "magnon_bandwidth_meV": 578, "fastest_magnon_speed_km_per_s": 41, "mean_spins_with_what_they_induce_μB": {"Ru": 0.77}, "chief_couplings": [{"pair": "Ru–Ru", "distance_Å": 3.02, "neighbours": 2, "spins": "parallel", "J_meV": 53.7}, {"pair": "Ru–Ru", "distance_Å": 6.04, "neighbours": 2, "spins": "parallel", "J_meV": 5.0}, {"pair": "Ru–Ru", "distance_Å": 9.42, "neighbours": 10, "spins": "60% opposed", "J_meV": {"from": -1.0, "to": 0.4}}]}, "structure": {"cell": {"a": 9.413, "b": 13.952, "c": 6.042, "beta": 108.76}, "sites": [["Ca", "8f", 0.1064, 0.1666, 0.0566], ["Ca", "8f", 0.2231, 0.423, 0.3645], ["Mg", "4e", 0, 0.6228, 0.25], ["Ru", "4e", 0, 0.0007, 0.25]], "relaxed_in": "r²SCAN", "starting_structure": "a calculated one from the Alexandria database"}, "ground_state": {"method": "r²SCAN", "program": "dft", "energy_above_hull_meV_per_atom": null, "magnetic_order": "antiferromagnetic"}, "notes_on_the_results": {"notes": ["In this calculation it is a metal.", "All of one atom's couplings add up to: Ru +125 meV. In such a sum each counts as positive where it favours this order. The model fades them out between 12 and 24 Å, and each sum is of the faded ones, though the chief couplings are given whole. In the model, parallel spins lie 7.8 meV per spin above this order, with the structure held.", "In the model this order is stable against every small turn, so no spiral, canting or other order lies lower.", "Moments this small change their size as they turn, which the model leaves out, so the temperatures may be wrong by a factor of two or more.", "The magnons are from linear spin-wave theory without anisotropy. The long waves' speed in the slowest direction couldn't be settled. The higher magnons would be broadened by the electrons' spin flips. The model holds these small moments at a fixed size, so its magnons may be far off.", "The response is on a k-mesh of 144 points, with a smearing of 0.1 eV.", "A metal's distant couplings converge slowly. In our test on 142 metals of up to 16 atoms, by the force theorem, a k-mesh 1.5 times as fine, with the couplings faded out by 36 Å, changed the mean-field temperature by a median 1%. It changed those stiffnesses and magnon speeds that we would give as values by a median 3%, and one in ten by over 14%, and it reversed the order's stability against small turns in 9 of the metals.", "The remaining notes are on the crystal's structure and ground state.", "The energy above the hull isn't given, since it didn't pass our checks.", "The ground state leaves out spin–orbit coupling, which is strong on Ru, and can change or remove the moments, and with them the order and any gap."]}, "run_times": {"this_property": ["r²SCAN single point (24 atoms, 24 k-points, spin-polarised, light settings): 20 s on 16 vCPUs (AMD EPYC).", "r²SCAN single point with exchange couplings (24 atoms, 144 k-points, spin-polarised): 22 min on 60 vCPUs (Intel Xeon).", "UppASD, classical Heisenberg Monte Carlo temperature scan with the model's ground state and spin waves (4 spins and 616 couplings per cell, supercells of some thousands of spins): 3.4 min on 2 vCPUs (AMD EPYC).", "Together these used 22 vCPU-hours."]}}